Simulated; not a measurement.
{"formula": "C5H10N2S5", "space_group": "P-1", "property": "Bader charges", "method": {"name": "r²SCAN+rVV10, with Bader's analysis of the density", "program": "our DFT code", "known_error": "In our tests on over 100 crystals, our DFT code's and VASP's mean charges of an element differed by 0.01 e in the median, and by about 0.3 e at most, in perchlorates, where our DFT code's match a calculation with all the electrons."}, "notes": ["Sites are numbered by element in the order of the structure's list, and are given only where an element's atoms differ by 0.05 e or more.", "A Bader charge is not an oxidation state: in a salt it's usually smaller, and in an alloy it also counts how the atoms share the space.", "Our own script averages the atoms' charges, and gives any maximum of the density on a bond between two like atoms of a non-metal or metalloid to those atoms.", "The remaining notes are on the crystal's structure and ground state.", "In a crystal of molecules, the gap in r²SCAN+rVV10 was typically 35 to 45% narrower than by G₀W₀ in our tests."], "values": {"mean_charges_e": {"C": 0.15, "H": 0.15, "N": -1.29, "S": 0.06}, "charges_of_unlike_sites_e": {"C1": 0.14, "C2": 0.32, "C3": 0.18, "C4": -0.23, "C5": 0.33, "H1": 0.46, "H2": 0.46, "H3": 0.05, "H4": 0.06, "H5": 0.12, "H6": 0.06, "H7": 0.05, "H8": 0.05, "H9": 0.07, "H10": 0.12, "S1": 0.07, "S2": 0.12, "S3": 0.01, "S4": -0.01, "S5": 0.12}, "mean_basin_volumes_Å3": {"C": 9.1, "H": 5.4, "N": 13.2, "S": 26.4}}, "structure": {"cell": {"a": 7.094, "b": 7.627, "c": 10.172, "alpha": 101.81, "beta": 97.39, "gamma": 102.63}, "sites": [["C", "2i", 0.0303, 0.1898, 0.2291], ["C", "2i", 0.1594, 0.3296, 0.79], ["C", "2i", 0.1904, 0.6932, 0.2674], ["C", "2i", 0.3109, 0.8712, 0.6592], ["C", "2i", 0.324, 0.2519, 0.1263], ["H", "2i", 0.0039, 0.6557, 0.3972], ["H", "2i", 0.0305, 0.2483, 0.0435], ["H", "2i", 0.1446, 0.1936, 0.8125], ["H", "2i", 0.1824, 0.4351, 0.8851], ["H", "2i", 0.2224, 0.9454, 0.6065], ["H", "2i", 0.2846, 0.3595, 0.7394], ["H", "2i", 0.3562, 0.1162, 0.1123], ["H", "2i", 0.3626, 0.3124, 0.0424], ["H", "2i", 0.4095, 0.3411, 0.2229], ["H", "2i", 0.4659, 0.9452, 0.686], ["N", "2i", 0.015, 0.6686, 0.3004], ["N", "2i", 0.1162, 0.2323, 0.1269], ["S", "2i", 0.1462, 0.1656, 0.3745], ["S", "2i", 0.2302, 0.8474, 0.8151], ["S", "2i", 0.2505, 0.7279, 0.1193], ["S", "2i", 0.283, 0.6385, 0.555], ["S", "2i", 0.3926, 0.6911, 0.3873]], "relaxed_in": "r²SCAN+rVV10", "starting_structure": "a measured one from the Crystallography Open Database"}, "ground_state": {"method": "r²SCAN+rVV10", "program": "our DFT code", "energy_above_hull_meV_per_atom": 148, "magnetic_order": "none"}, "notes_on_the_results": {"notes": ["The remaining notes are on the crystal's structure and ground state.", "Its volume ends 5% smaller than in the measured structure from which it began. The calculation leaves out thermal and zero-point expansion."]}, "run_times": {"this_property": ["Our DFT code, r²SCAN+rVV10 single point with Bader charges (44 atoms, 96 k-points): 36 s on 16 vCPUs (Intel Xeon)."]}}